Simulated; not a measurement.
{"property": "XPS core-level shifts at a defect", "host": "Hf₀.₅Zr₀.₅O₂ in hafnia's polar orthorhombic form, with Hf and Zr in alternate (001) planes", "formula": "HfZrO4", "space_group": "Pc", "defect": "F on a site of O next to La on a site of Zr", "symbol": "F_O–La_Zr(0)", "charge": 0, "series": ["Core-level shifts of F in Hf₀.₅Zr₀.₅O₂ in hafnia's polar orthorhombic form, with Hf and Zr in alternate (001) planes", "Core-level shifts of the host's atoms around a guest on a site of O next to La on a site of Zr in Hf₀.₅Zr₀.₅O₂ in hafnia's polar orthorhombic form, with Hf and Zr in alternate (001) planes"], "method": "Every value is calculated by DFT, and not measured, in the plane-wave PAW program VASP 6.6.1. The cell has 144 sites, on a lattice from r²SCAN in our DFT code, with one mean-value k-point, a cutoff of 410 eV and the PAW files F, Hf_sv_GW, La, O and Zr_sv. The start is the lowest state of this charge in an earlier search of many sites, shapes and spins, in r²SCAN and HSE06. Its relaxation is in the meta-GGA r²SCAN, as a closed shell. That state's bonds, charges and core levels are used to choose at most three atoms, within 5.5 Å of the defect. On that structure, r²SCAN, the screened hybrid HSE06 and the GGA PBEsol give each one's binding energy as the difference of two total energies (ΔSCF), without and with a whole core hole. Its electron leaves the cell, the valence electrons relax, and the atoms and the other core electrons are held. The hole has no spin, and there is no spin–orbit coupling. Such an energy holds a constant of the PAW file, so only its shift is given, from a reference in the same supercell. Our own code aligns each cell with the perfect one by its far atoms' core levels, and takes out the potential of a charged defect's images, as Kumagai and Oba's point charges (Phys. Rev. B 89, 195205) in the crystal's calculated static permittivity. Bader charges are from critic2, with the smooth valence density summed in the whole density's basins, so they can differ from all-electron ones. The warm-ups start from neutral atoms' density, which in a charged cell draws a harmless warning from VASP's mixer (BRMIX).", "definitions": "A positive shift is to a higher binding energy. It's that between two peaks of one sample, with one Fermi level, in the limit of few defects. A defect that moves the Fermi level also moves all the peaks together, which isn't counted. A charged defect's own potential is counted, with no screening by free carriers or by a nearby defect of the other sign. The initial-state part is from the Kohn–Sham core level in the ground state, and the screening part is the rest, which is negative where the electrons screen the hole better than at the reference. The final state is the one that an SCF with a closed shell reached, and there are no satellites, widths or intensities. Few atoms lie beside a dilute defect, so a shift doesn't show that its peak could be seen. A small v is a vacancy.", "lab_check": "This method missed its lab check, whose mark was a mean miss of 25%. On 36 shifts of a host's atom with one or two known bonds changed, r²SCAN's mean miss was 0.63 eV, or 56% of the measured shifts' mean size (59% in HSE06 and 52% in PBEsol). Of the 34 that were measured at 0.3 eV or more, it gave 33 the right sign and 1 almost no shift, but it gave the smaller shift of Si–H in silicon the wrong sign. All are lines of O, C, Si, Ge or As, so no metal's line was checked, and none was measured at a lone defect in a bulk crystal. They are of the same bond at a surface, at an interface or in a film, where its strain, screening and charge differ. Our shift was too large in 13 of the 14 where our defect was charged (mostly O–H), and too small in 15 of the 22 where it was neutral. On 6 shifts between two forms of a guest, mostly in heavily doped or implanted samples, r²SCAN's mean miss was 2.55 eV (89%), with every sign right. Most of that miss is from two shifts in SiO₂ between forms of opposite charge, which it made about 2.5 times too large.", "known_error": "In our tests in r²SCAN, a cell about twice as large moved 35 shifts at 16 charged defects by a mean 0.02 eV (1.5% of their mean size) and at most 0.08, and 12 shifts at 6 neutral ones by a mean 0.04 eV (6%) and at most 0.15, at a deep defect in silicon. A cutoff of 600 eV with harder PAW files for the light elements moved 20 shifts by a mean 0.01 eV (0.7%). Like atoms' core levels in the perfect cells differ by up to 0.04 eV, and mostly by under 0.01, so a shift of under 0.1 eV means little. Searching 61 defects again, with three times the random moves, found a lower state at 7 of their 183 stable charges (4%).", "notes": ["La's own line isn't given, as charge that falls into its 4f shell splits that line.", "In our tests on a few gas molecules, this PAW file for Hf, with its frozen core, made Hf 4f shifts from the HfO₂ molecule's line about 0.3 eV (19%) larger than all-electron ΔSCF's in PySCF."], "lines": [{"line": "F 1s", "atom": "F1", "which": "the defect's own F", "neighbours_in_r²SCAN": "1 Hf at 2.11 Å, 1 Zr at 2.21 Å, 1 La at 2.27 Å and 4 O at 2.33 to 2.70 Å", "Bader_charge_in_r²SCAN_e": -0.8, "against": "the line of F_O(+1) in the same crystal", "shift_eV": {"r²SCAN": -0.06, "HSE06": -0.03, "PBEsol": -0.02}, "agreement_between_methods": "The three methods agree that it's within 0.1 eV of zero. They span 0.04 eV.", "parts_in_r²SCAN_eV": {"initial_state": -0.12, "screening": 0.06}, "alignment_and_images_included_in_r²SCAN_eV": -0.07, "reference_sites_in_r²SCAN": [{"neighbours": "2 Hf at 2.14 to 2.28 Å, 1 Zr at 2.32 Å and 5 O at 2.49 to 2.73 Å", "Bader_charge_e": -0.81}]}, {"line": "Hf 4f", "atom": "Hf3", "which": "the Hf whose bonds the defect changes most, or one of several such, which is on or near a site of its own, 2.1 Å from the nearest part of the defect", "neighbours_in_r²SCAN": "6 O at 2.04 to 2.29 Å and 1 F at 2.11 Å", "Bader_charge_in_r²SCAN_e": 2.65, "against": "the line of Hf in the perfect crystal", "shift_eV": {"r²SCAN": 0.15, "HSE06": 0.16, "PBEsol": 0.13}, "agreement_between_methods": "The three methods agree on the sign. They span 0.03 eV, or 20% of their mean size.", "parts_in_r²SCAN_eV": {"initial_state": 0.12, "screening": 0.03}, "alignment_and_images_included_in_r²SCAN_eV": 0.07, "reference_sites_in_r²SCAN": [{"neighbours": "7 O at 2.04 to 2.25 Å", "Bader_charge_e": 2.66}]}, {"line": "O 1s", "atom": "O10", "which": "the O whose bonds the defect changes most, or one of several such, which is on or near a site of its own, 2.4 Å from the nearest part of the defect", "neighbours_in_r²SCAN": "2 Hf at 2.11 to 2.23 Å, 1 Zr at 2.17 Å and 1 La at 2.39 Å", "Bader_charge_in_r²SCAN_e": -1.34, "against": "the line of O on the same kind of site in the perfect crystal", "shift_eV": {"r²SCAN": -0.31, "HSE06": -0.32, "PBEsol": -0.29}, "shift_from_the_mean_line_of_all_its_sites_eV": {"r²SCAN": -0.09, "HSE06": -0.09, "PBEsol": -0.07}, "agreement_between_methods": "The three methods agree on the sign. They span 0.03 eV, or 10% of their mean size.", "parts_in_r²SCAN_eV": {"initial_state": -0.29, "screening": -0.02}, "alignment_and_images_included_in_r²SCAN_eV": 0.07, "reference_sites_in_r²SCAN": [{"is_this_atom's": true, "share": 0.25, "neighbours": "2 Hf at 2.12 to 2.24 Å and 2 Zr at 2.15 to 2.26 Å", "Bader_charge_e": -1.34, "shift_from_the_mean_eV": 0.21}, {"share": 0.25, "neighbours": "2 Hf at 2.13 to 2.25 Å and 2 Zr at 2.13 to 2.26 Å", "Bader_charge_e": -1.34, "shift_from_the_mean_eV": 0.23}, {"share": 0.25, "neighbours": "2 Hf at 2.04 to 2.13 Å and 1 Zr at 2.17 Å", "Bader_charge_e": -1.32, "shift_from_the_mean_eV": -0.22}, {"share": 0.25, "neighbours": "2 Zr at 2.04 to 2.16 Å and 1 Hf at 2.13 Å", "Bader_charge_e": -1.32, "shift_from_the_mean_eV": -0.22}]}], "structure_in_r²SCAN": {"shape": "One F lies on a 3-fold site of O, with 1 Hf at 2.11 Å, 1 Zr at 2.21 Å, 1 La at 2.27 Å and 4 O at 2.33 to 2.70 Å. One La lies on a 7-fold site of Zr, with 1 F at 2.27 Å and 7 O at 2.27 to 2.96 Å. Those two atoms are 2.27 Å apart. The site of O that holds F is of kind 4 of 4, which has 2 Zr at 2.04 to 2.16 Å and 1 Hf at 2.13 Å in the perfect crystal.", "largest_force_eV_per_Å": 0.03, "triplet_above_the_closed_shell_at_this_structure_and_k_point_eV": 4.61, "nearest_and_most_shifted_atoms": {"columns": "atom, x, y and z (Å from the defect's middle), Bader charge (e), and initial-state shift (eV; F 1s, Hf 4f, O 1s and Zr 3d) from its own site in the perfect crystal, or for one of the defect's own atoms from its reference", "rows": ["F1 0.402 -0.963 -0.452 -0.80 -0.12", "La2 -0.402 0.963 0.452 +2.17 –", "Hf3 -0.160 -1.828 -2.295 +2.65 +0.12", "Zr4 2.269 -1.807 0.390 +2.67 +0.19", "O5 1.034 2.117 1.781 -1.33 -0.21", "O6 1.146 -3.118 -0.924 -1.33 -0.03", "O7 -2.338 -0.098 -0.435 -1.31 -0.21", "O8 -1.115 -0.074 2.472 -1.31 -0.24", "O9 -1.778 2.413 1.765 -1.33 -0.14", "O10 -1.629 2.458 -0.955 -1.34 -0.29", "O11 1.227 2.087 -0.954 -1.33 -0.13", "O12 -1.486 -2.729 -0.929 -1.34 +0.03", "O13 1.581 -0.718 -2.862 -1.33 +0.02", "O14 2.933 -0.034 -0.362 -1.33 +0.08", "O15 1.500 -0.622 2.067 -1.35 +0.17", "O16 -1.018 -0.064 -2.849 -1.32 +0.03", "O17 -1.715 -2.719 -3.449 -1.34 +0.20", "O18 3.559 -2.722 1.678 -1.33 +0.24"]}, "references": {"F_O(+1)": "One F lies on a 3-fold site of O, with 2 Hf at 2.14 to 2.28 Å, 1 Zr at 2.32 Å and 5 O at 2.49 to 2.73 Å. The site of O that holds F is of kind 3 of 4, which has 2 Hf at 2.04 to 2.13 Å and 1 Zr at 2.17 Å in the perfect crystal."}, "primitive_cell_Å": ["0.0000 5.0511 0.0000", "-0.0077 0.0000 5.0781", "5.2654 0.0000 -0.0080"], "supercell_matrix": [[-2, 1, -1], [1, -2, -1], [-1, -2, 1]], "nearest_image_Å": 12.5}, "run_times": ["r²SCAN relaxation in VASP, with core levels and a triplet's single point, 2 runs (144 atoms): 876 to 1,016 s each on 16 vCPUs (AMD EPYC).", "r²SCAN relaxation of the perfect cell in VASP, with core levels (144 atoms): 748 s on 16 vCPUs (AMD EPYC).", "r²SCAN single point in VASP, and its Bader charges in critic2, 3 runs (144 atoms): 203 to 384 s each on 16 vCPUs (AMD EPYC, Intel Xeon).", "r²SCAN single points without a core hole and with each, in VASP, from a semilocal warm-up, 4 runs (144 atoms): 438 to 1,071 s each on 16 vCPUs (AMD EPYC, Intel Xeon).", "HSE06 single point without a core hole, in VASP, from a semilocal warm-up, 3 runs (144 atoms): 1,034 to 1,519 s each on 16 vCPUs (AMD EPYC, Intel Xeon).", "HSE06 single point with a core hole, in VASP, from a semilocal warm-up, 9 runs (144 atoms): 953 to 2,480 s each on 16 vCPUs (AMD EPYC, Intel Xeon).", "PBEsol single points without a core hole and with each, in VASP, from a semilocal warm-up, 4 runs (144 atoms): 162 to 1,347 s each on 16 vCPUs (AMD EPYC, Intel Xeon).", "PBEsol single point without a core hole, in VASP, from a semilocal warm-up (144 atoms): 122 s on 16 vCPUs (AMD EPYC)."]}